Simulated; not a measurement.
{"material": "amorphous SiO₂/largely crystalline HfO₂ with an oxide layer of 50% Sn and 50% Ti, at 10.9×10¹⁴ cations/cm²", "family": "thinner and thicker dipole layers between amorphous silica and largely crystalline hafnia", "design": {"dopant": "Ti", "codopant": "Sn", "share": 50, "cations": 12}, "added_cations_1e14_per_cm2": {"Sn": 5.44, "Ti": 5.44}, "method": "Learned potentials made this structure. NEP89 quenched the two films, and PET-MAD relaxed them, and then, with every mass set to 25 u, melted the middle of the stack at 5000 K, held it at 3200 K for 4.5 ps, cooled it to 1400 K in 9 ps and then to 100 K, and relaxed it. r²SCAN at 500 eV (PAW, Γ point, dipole correction) then relaxed it for up to 12 steps, towards 0.12 eV/Å. Atoms tagged 0 stayed where the potentials put them, and those tagged 2 moved as one body. The undoped stacks' and crystalline oxides' values were calculated beforehand in the DFT code, with the same PAW files. A threshold shift is the vacuum step of a blank, which is the same stack with a layer of HfO₂, less this stack's. The blank's layer has as many cations as this one. What HSE06 adds to the blank is taken from a blank with eight. No cell was tested for whether bonds still join the silica to the hafnia.", "check_against_measurements": "At this dose the method failed its check. With La, Al and Y, mean shifts from the blank were 0.37 V off, where predicting no shift gives 0.29, though the three came out in the measured order. From the stack with no layer, which wasn't the check's zero, they were 0.20 V off. The measured values were interpolated or scaled from other doses, and the other elements and quantities are unchecked at this one. No measured shift was compared for Sn. Measured with Ti alone, in other stacks: about +0.25 V for 1 nm of its oxide (Maeng et al., Applied Physics Letters 96, 082905, 2010).", "limits": "There is no silicon channel, gate metal or fixed charge, and the layer was put at the interface by hand. The potentials have no explicit long-range electrostatics. PET-MAD's energies favour large dipoles more than r²SCAN's do, so it probably exaggerates differences between layers. The slab's free faces can set its gap. The melt's height is fixed by an assumed volume for each oxide, which the added thickness mostly repeats.", "note": "This is one small glass. Its step scatters from glass to glass by 0.6 to 1.2 V, depending on the layer, so only the mean of many is a prediction. A state's shares are as the DFT code divides it among the atoms, and another division would give other shares.", "zero_of_the_shifts": "The blank only adds HfO₂ to HfO₂, which should shift nothing, yet its vacuum step lies 0.41 ± 0.05 V from that of the stack with no layer, for an unknown cause. So the zero of these shifts is unsure by about that much, and those from the blank were mostly more negative than the measured ones. This layer's mean shift is negative from the blank and positive from the stack with no layer, so the calculation doesn't show which way it moves a threshold.", "threshold_shift_of_all_cells_V": {"mean": -0.137, "standard_error": 0.065, "cells": 120, "mean_from_the_stack_with_no_layer": 0.294}, "r2SCAN": {"vacuum_step_hafnia_less_silica_eV": -1.224, "slab_gap_eV": 3.023, "highest_filled_state_shares": {"O": 0.96, "Si": 0.0, "Hf": 0.02, "Ti": 0.0, "Sn": 0.02}, "lowest_empty_state_shares": {"O": 0.25, "Si": 0.02, "Hf": 0.0, "Ti": 0.69, "Sn": 0.03}, "threshold_shift_V": -0.905, "largest_force_left_eV_per_angstrom": 0.063, "dopants": {"Sn": {"effective_coordination_number": 4.91, "oxygen_bond_angstrom": 2.012, "share_of_its_oxygens_on_Si": 0.12, "share_of_its_oxygens_on_Hf": 0.48}, "Ti": {"effective_coordination_number": 4.06, "oxygen_bond_angstrom": 1.856, "share_of_its_oxygens_on_Si": 0.23, "share_of_its_oxygens_on_Hf": 0.36}}, "Si_O_Si_bridges": 43, "oxygens_on_one_Si": 10, "O_O_bonds": 0}, "structure_from_the_learned_potentials": {"cell_angstrom": [10.5, 10.5, 31.0], "elements": "O Si O O O O O O O O O O O Si Si Si O O Si Si O O O O Si Si O Si Si O Si O Si O O O O Si O Si Si O O O Si O O O O O Si O O O O O O O Si O Si O Si O O Si Si Si Si O O O O Hf O O O Hf O O O Hf O O Hf O O Hf Hf O O Hf O O O O Hf O O O O Hf Hf O Hf O Hf Hf O Hf O O O Hf O O Hf O O Hf O O O Hf Hf O Hf O O O O Hf Hf O O Hf O O O O O Hf O O O O O Ti O Sn O O O O O O Ti O Sn Sn O Ti O O O Ti O O O O Sn Sn Sn O O O O O Ti Ti", "tags": "100110001110111100110010000011100110110001111101011010011110000111001100121121222111221122211111122121222221211212221121221121112212211221112221111111111111111111111111111111111111", "positions_angstrom": [[6.014, 7.373, 13.011], [8.002, 7.991, 6.336], [7.133, 3.147, 7.706], [7.745, 6.876, 9.921], [2.633, 5.022, 16.173], [8.863, 3.274, 5.799], [6.727, 7.056, 5.949], [1.797, 2.548, 8.786], [4.376, 1.366, 12.939], [5.71, 3.131, 11.274], [2.115, 5.852, 11.242], [3.029, 1.208, 6.871], [6.566, 10.204, 12.45], [4.946, 10.452, 12.405], [8.116, 2.665, 13.7], [2.514, 7.317, 11.669], [7.755, 9.486, 5.674], [6.931, 1.698, 5.45], [4.637, 4.34, 11.288], [1.653, 1.719, 14.641], [6.109, 5.636, 8.082], [7.339, 0.576, 7.81], [0.668, 4.378, 9.803], [2.779, 5.827, 8.687], [5.842, 5.8, 6.494], [6.678, 1.872, 8.577], [9.803, 2.257, 8.254], [6.895, 0.259, 6.251], [3.427, 9.5, 9.891], [1.786, 9.79, 9.857], [0.515, 9.274, 10.823], [10.271, 7.116, 8.467], [10.006, 3.238, 6.936], [1.281, 2.029, 13.067], [7.607, 4.412, 9.937], [5.298, 10.439, 6.253], [5.4, 5.638, 10.628], [7.291, 3.203, 10.944], [10.113, 4.796, 7.382], [2.876, 5.554, 7.087], [8.895, 7.682, 9.125], [7.396, 1.862, 10.032], [4.328, 4.367, 12.886], [4.291, 9.344, 13.408], [4.633, 7.786, 13.695], [0.089, 10.403, 11.868], [8.03, 8.326, 7.92], [3.384, 3.907, 10.368], [1.516, 6.285, 6.502], [1.502, 0.1, 14.745], [10.49, 1.431, 12.297], [4.183, 9.732, 8.419], [3.136, 2.49, 14.925], [0.881, 2.665, 6.287], [4.234, 6.1, 6.364], [9.628, 8.771, 10.122], [4.493, 7.295, 15.238], [3.514, 8.008, 10.577], [2.194, 4.94, 9.939], [3.01, 3.944, 6.894], [10.464, 6.344, 7.043], [6.355, 4.455, 5.679], [4.367, 0.51, 7.457], [8.482, 3.404, 15.106], [10.345, 2.185, 10.856], [6.676, 5.689, 9.607], [2.219, 2.569, 7.206], [7.271, 3.165, 6.094], [0.337, 2.803, 9.469], [4.315, 10.397, 10.905], [9.401, 7.14, 6.037], [5.075, 1.674, 8.359], [7.494, 10.024, 21.733], [9.187, 10.149, 25.122], [3.939, 7.242, 21.899], [0.439, 7.343, 21.883], [5.687, 8.685, 23.729], [9.212, 5.981, 21.446], [2.187, 0.908, 23.542], [2.188, 3.433, 23.731], [7.438, 0.942, 25.498], [7.4, 8.571, 20.239], [9.239, 7.444, 19.981], [0.463, 4.787, 21.763], [7.436, 7.566, 24.019], [3.936, 6.193, 25.49], [2.174, 2.348, 20.12], [2.3, 0.762, 21.412], [2.188, 10.15, 25.124], [3.938, 9.001, 25.55], [9.185, 0.902, 23.539], [5.683, 0.656, 21.455], [7.34, 2.082, 21.619], [7.481, 4.806, 21.607], [5.386, 3.957, 15.539], [6.579, 2.226, 13.895], [7.628, 3.503, 19.994], [3.938, 0.943, 25.494], [2.188, 8.683, 23.732], [0.513, 10.13, 21.291], [5.688, 6.159, 23.537], [0.388, 3.405, 20.235], [3.937, 2.318, 24.023], [9.187, 3.428, 23.734], [5.687, 4.902, 25.119], [7.434, 3.752, 25.549], [3.936, 7.569, 24.021], [9.475, 2.666, 16.764], [7.436, 9.0, 25.546], [4.054, 8.581, 20.317], [1.576, 5.122, 19.538], [0.439, 3.75, 25.549], [7.442, 7.288, 21.878], [5.688, 10.151, 25.122], [9.189, 8.68, 23.731], [0.435, 6.191, 25.499], [9.154, 0.74, 21.341], [3.758, 4.821, 21.332], [9.191, 6.152, 23.538], [5.888, 7.923, 16.821], [2.182, 6.157, 23.54], [3.938, 3.752, 25.549], [8.868, 9.986, 19.646], [2.106, 6.033, 21.384], [0.437, 7.563, 24.024], [5.755, 4.282, 19.912], [5.678, 5.824, 21.398], [2.882, 10.212, 19.692], [0.438, 8.999, 25.55], [7.437, 6.194, 25.49], [5.09, 1.619, 19.619], [2.187, 4.901, 25.122], [7.436, 2.315, 24.024], [9.233, 4.68, 19.877], [4.026, 2.068, 21.894], [0.438, 2.314, 24.023], [5.687, 3.435, 23.728], [0.367, 2.04, 21.888], [4.914, 1.774, 16.961], [9.239, 2.135, 19.858], [5.69, 0.909, 23.542], [9.187, 4.9, 25.123], [0.435, 0.94, 25.494], [2.22, 7.622, 19.993], [8.013, 6.088, 15.695], [4.531, 8.965, 17.854], [0.389, 9.401, 18.305], [1.401, 4.893, 17.682], [8.127, 3.508, 12.287], [0.43, 8.543, 20.112], [9.207, 1.513, 13.312], [1.163, 8.148, 11.782], [0.138, 5.895, 16.965], [9.892, 8.83, 16.172], [5.691, 7.234, 19.971], [9.081, 7.901, 13.619], [6.97, 4.787, 16.427], [6.699, 8.983, 15.387], [9.758, 6.975, 15.321], [4.117, 0.414, 18.19], [5.736, 9.763, 19.971], [4.859, 2.847, 13.809], [3.393, 3.761, 18.165], [2.461, 0.639, 17.145], [3.247, 7.064, 13.134], [2.512, 6.562, 15.18], [0.558, 2.42, 15.598], [3.976, 9.965, 21.857], [7.499, 8.571, 18.012], [5.992, 5.964, 17.313], [3.986, 3.281, 20.049], [1.362, 9.649, 16.485], [7.366, 8.744, 13.547], [8.918, 0.813, 17.09], [0.913, 6.446, 14.371], [7.802, 3.683, 17.728], [0.39, 3.377, 18.055], [2.151, 7.864, 16.326], [3.978, 3.224, 16.515], [9.012, 9.651, 17.736]]}, "structure_after_r2SCAN": {"cell_angstrom": [10.5, 10.5, 31.0], "elements": "O Si O O O O O O O O O O O Si Si Si O O Si Si O O O O Si Si O Si Si O Si O Si O O O O Si O Si Si O O O Si O O O O O Si O O O O O O O Si O Si O Si O O Si Si Si Si O O O O Hf O O O Hf O O O Hf O O Hf O O Hf Hf O O Hf O O O O Hf O O O O Hf Hf O Hf O Hf Hf O Hf O O O Hf O O Hf O O Hf O O O Hf Hf O Hf O O O O Hf Hf O O Hf O O O O O Hf O O O O O Ti O Sn O O O O O O Ti O Sn Sn O Ti O O O Ti O O O O Sn Sn Sn O O O O O Ti Ti", "tags": "100110001110111100110010000011100110110001111101011010011110000111001100121121222111221122211111122121222221211212221121221121112212211221112221111111111111111111111111111111111111", "positions_angstrom": [[5.971, 7.605, 12.995], [8.002, 7.991, 6.336], [7.133, 3.147, 7.706], [7.752, 6.885, 9.928], [2.508, 5.349, 16.073], [8.863, 3.274, 5.799], [6.727, 7.056, 5.949], [1.797, 2.548, 8.786], [4.251, 1.563, 12.917], [5.681, 3.192, 11.272], [2.077, 5.938, 11.224], [3.029, 1.208, 6.871], [6.432, 10.445, 12.361], [4.81, 10.66, 12.348], [8.061, 2.779, 13.693], [2.472, 7.408, 11.637], [7.755, 9.486, 5.674], [6.931, 1.698, 5.45], [4.628, 4.417, 11.276], [1.584, 1.993, 14.6], [6.109, 5.636, 8.082], [7.339, 0.576, 7.81], [0.664, 4.395, 9.801], [2.779, 5.827, 8.687], [5.842, 5.8, 6.494], [6.678, 1.872, 8.577], [9.803, 2.257, 8.254], [6.895, 0.259, 6.251], [3.362, 9.579, 9.862], [1.722, 9.848, 9.804], [0.467, 9.36, 10.805], [10.271, 7.116, 8.467], [10.006, 3.238, 6.936], [1.163, 2.245, 13.028], [7.581, 4.425, 9.907], [5.298, 10.439, 6.253], [5.392, 5.7, 10.61], [7.26, 3.236, 10.928], [10.113, 4.796, 7.382], [2.876, 5.554, 7.087], [8.895, 7.682, 9.125], [7.36, 1.878, 10.045], [4.335, 4.521, 12.865], [4.185, 9.536, 13.345], [4.571, 7.995, 13.649], [0.074, 10.497, 11.861], [8.03, 8.326, 7.92], [3.355, 3.954, 10.403], [1.516, 6.285, 6.502], [1.497, 0.367, 14.684], [10.415, 1.526, 12.29], [4.183, 9.732, 8.419], [3.044, 2.802, 14.862], [0.881, 2.665, 6.287], [4.234, 6.1, 6.364], [9.597, 8.818, 10.102], [4.411, 7.6, 15.212], [3.484, 8.101, 10.562], [2.175, 4.98, 9.951], [3.01, 3.944, 6.894], [10.464, 6.344, 7.043], [6.355, 4.455, 5.679], [4.367, 0.51, 7.457], [8.455, 3.61, 15.026], [10.258, 2.241, 10.832], [6.672, 5.717, 9.599], [2.219, 2.569, 7.206], [7.271, 3.165, 6.094], [0.329, 2.821, 9.462], [4.158, 10.566, 10.865], [9.401, 7.14, 6.037], [5.075, 1.674, 8.359], [7.414, 10.486, 21.659], [9.106, 10.624, 25.034], [3.865, 7.708, 21.813], [0.36, 7.815, 21.796], [5.605, 9.161, 23.641], [9.124, 6.438, 21.361], [2.105, 1.384, 23.454], [2.106, 3.909, 23.643], [7.356, 1.418, 25.41], [7.307, 9.031, 20.166], [9.158, 7.904, 19.902], [0.386, 5.256, 21.679], [7.354, 8.042, 23.931], [3.854, 6.668, 25.402], [2.092, 2.822, 20.053], [2.203, 1.228, 21.333], [2.106, 10.626, 25.036], [3.857, 9.476, 25.462], [9.104, 1.378, 23.452], [5.6, 1.12, 21.373], [7.257, 2.546, 21.515], [7.4, 5.271, 21.515], [5.313, 4.308, 15.493], [6.52, 2.365, 13.949], [7.551, 3.962, 19.905], [3.856, 1.418, 25.406], [2.106, 9.159, 23.644], [0.422, 10.592, 21.198], [5.606, 6.635, 23.449], [0.3, 3.862, 20.157], [3.855, 2.793, 23.935], [9.105, 3.904, 23.646], [5.606, 5.378, 25.031], [7.352, 4.228, 25.461], [3.854, 8.045, 23.933], [9.407, 3.004, 16.718], [7.354, 9.476, 25.458], [3.971, 9.044, 20.242], [1.493, 5.586, 19.455], [0.357, 4.225, 25.461], [7.352, 7.747, 21.787], [5.606, 10.627, 25.034], [9.107, 9.155, 23.643], [0.353, 6.666, 25.411], [9.062, 1.198, 21.244], [3.676, 5.288, 21.238], [9.109, 6.628, 23.45], [5.765, 8.326, 16.784], [2.1, 6.633, 23.452], [3.856, 4.228, 25.461], [8.769, 10.438, 19.552], [2.028, 6.491, 21.304], [0.355, 8.039, 23.936], [5.673, 4.731, 19.835], [5.596, 6.287, 21.312], [2.765, 10.663, 19.627], [0.356, 9.475, 25.462], [7.355, 6.669, 25.402], [4.968, 2.052, 19.527], [2.105, 5.377, 25.034], [7.354, 2.791, 23.936], [9.156, 5.139, 19.792], [3.955, 2.547, 21.805], [0.356, 2.79, 23.935], [5.605, 3.91, 23.64], [0.272, 2.502, 21.798], [4.774, 2.161, 16.859], [9.162, 2.588, 19.755], [5.608, 1.384, 23.454], [9.106, 5.376, 25.035], [0.353, 1.416, 25.406], [2.141, 8.079, 19.917], [7.991, 6.34, 15.54], [4.42, 9.4, 17.794], [0.283, 9.778, 18.23], [1.31, 5.313, 17.621], [8.077, 3.58, 12.268], [0.355, 8.989, 20.046], [9.116, 1.58, 13.306], [1.125, 8.238, 11.758], [0.053, 6.32, 16.887], [9.805, 9.188, 16.096], [5.604, 7.682, 19.875], [9.001, 8.242, 13.546], [6.89, 5.16, 16.357], [6.622, 9.312, 15.328], [9.682, 7.339, 15.24], [3.979, 0.848, 18.12], [5.652, 10.219, 19.899], [4.809, 3.007, 13.806], [3.325, 4.201, 18.093], [2.308, 1.012, 17.098], [3.218, 7.21, 13.102], [2.411, 6.909, 15.127], [0.486, 2.665, 15.57], [3.89, 10.442, 21.775], [7.384, 8.965, 17.948], [5.96, 6.368, 17.242], [3.912, 3.734, 19.974], [1.275, 9.979, 16.436], [7.271, 9.044, 13.49], [8.805, 1.169, 17.001], [0.834, 6.826, 14.286], [7.734, 4.07, 17.648], [0.319, 3.801, 17.977], [2.09, 8.199, 16.306], [3.868, 3.647, 16.437], [8.906, 10.015, 17.661]]}, "run_times": ["melt and quench of 2 cells with the learned potential PET-MAD, 64 runs (180 atoms): 2,502 to 6,397 s each on 4 vCPUs (AMD EPYC, Intel Xeon).", "r²SCAN relaxation, 127 runs (180 atoms): 124 to 801 s each on 16 vCPUs (AMD EPYC, Intel Xeon).", "HSE06 single point, 4 runs (180 atoms): 538 to 1,555 s each on 16 vCPUs (AMD EPYC, Intel Xeon)."]}